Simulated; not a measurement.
{"formula": "La3NTe3", "space_group": "C2/m", "property": "spin–orbit splittings at the band edges", "method": {"name": "r²SCAN with spin–orbit coupling", "program": "dft", "known_error": "In our tests on 11 semiconductors with no atom heavier than tellurium, r²SCAN's split-off energies were typically 5% under the measured ones (in Carrier and Wei, arXiv:cond-mat/0403409), while its gaps are usually too narrow, and its spin splittings have had only one test against measurement (Sakano et al., arXiv:1205.3005)."}, "notes": ["The bands, and so the gap, were made self-consistent with spin–orbit coupling, with no atom moved.", "The crystal has an inversion, which with time reversal keeps every level twofold, so no band's spins are split.", "Coordinates of k are in the reciprocal axes of the conventional cell.", "The remaining notes are on the crystal's structure and ground state.", "The gap in r²SCAN+rVV10 is typically 20 to 30% too narrow, by our tests."], "structure": {"cell": {"a": 8.797, "b": 13.007, "c": 7.905, "beta": 102.78}, "sites": [["La", "4i", 0.1031, 0, 0.3371], ["La", "8j", 0.2049, 0.3555, 0.2197], ["N", "4i", 0.1691, 0, 0.6508], ["Te", "4g", 0, 0.1633, 0], ["Te", "4h", 0, 0.2525, 0.5], ["Te", "4i", 0.3895, 0, 0.1541]], "relaxed_in": "r²SCAN+rVV10", "starting_structure": "a calculated one from the Alexandria database"}, "values": {"r²SCAN_gap_without_the_coupling_eV": 1.42, "r²SCAN_gap_with_the_coupling_eV": 1.39, "valence_top_at": "zone-boundary point k = (0, 0, 0.5)", "conduction_bottom_at": "near k = (0, 0.83, 0)", "valence_spin_splitting_meV": 0, "valence_spin_splitting_coefficient_α_eV_Å": 0, "conduction_spin_splitting_meV": 0, "conduction_spin_splitting_coefficient_α_eV_Å": 0}, "ground_state": {"method": "r²SCAN+rVV10", "program": "dft", "energy_above_hull_meV_per_atom": 32, "magnetic_order": "none"}, "notes_on_the_results": {"notes": ["Without the coupling, neither edge is a threefold level that lies clear of the other bands, so no split-off energy is given."]}, "run_times": {"this_property": ["r²SCAN single point, 2 runs (14 atoms): 8 s (3×3×3 k-mesh) and 15 s (84 k-points) on 4 vCPUs (AMD EPYC).", "r²SCAN single point with band energies (14 atoms, 3×3×3 k-mesh, bands at 45 k-points): 13 s on 16 vCPUs (AMD EPYC).", "r²SCAN single point with band energies, 2 runs (14 atoms, 3×3×3 k-mesh): 9 s (bands at 15 k-points) and 11 s (bands at 10 k-points) on 4 vCPUs (AMD EPYC).", "r²SCAN+SOC single point with band energies (14 atoms, 3×3×3 k-mesh, with a search for the band edges over many further k-points): 35 s on 16 vCPUs (AMD EPYC).", "Together these used 16 vCPU-minutes."]}}